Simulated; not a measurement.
{"material": "amorphous InGaZnO₄", "defect": "C in place of O", "method": "These results are calculated by density functional theory, in the hybrid HSE06 unless a key names another functional. The film is modelled by 6 periodic cells, with no surface, which were chosen from 8 for a low energy and a wide gap. First the learned potential PET-MAD-S 1.6 quenched them from the melt at about 60 K/ps, with springs to keep hot anions from pairing. r²SCAN then aged each by keeping whichever of over 100 local disturbances lowered it, and r²SCAN+rVV10 relaxed it to zero stress. Plain r²SCAN then relaxed its atoms once more. Each site is a random O atom of a cell. The film only relaxes about the defect, and isn't melted or annealed with it, so an impurity that was there during growth may be bonded otherwise. Our plane-wave PAW DFT code relaxed each charge at fixed volume and spin, first in r²SCAN (500 eV) from distorted starts and from the neighbouring charges' structures, and then in HSE06 (450 eV) from the best of those, at the k-point (¼, ¼, ¼), with Γ too for the band edges. Spin–orbit coupling and zero-point motion are left out. Charged cells have Kumagai and Oba's correction, and vertical levels that of Gake et al., both in our own code, with the film's dielectric constants from perturbation theory in r²SCAN, at Γ in one to three of its cells.", "known_error": "In our tests, mostly on vacancies, H and main-group guests in oxides and nitrides, a site's thermodynamic level in HSE06 moved by 0.05 eV in VASP at the same structures (root mean square), by 0.2 in a cell four times as large, and by 0.2 with 60% more starts, which moved a mean of six sites by 0.1. Most hardly moved, and a few by 1 eV or more. Those starts moved HSE06's vertical levels by 0.4 eV, and formation energies in both HSE06 and r²SCAN by 0.2, apart from two sites in Si₃N₄. Where we compared them, HSE06's gaps of such cells lay from about 1.5 eV under measured ones (SiO₂ and AlN) to about 1 over (Nb₂O₅), so whether a level near an edge is in a real film's gap isn't settled.", "check_against_measurements": "In HSE06, eleven vertical levels in amorphous oxides were 0.9 eV from measured absorption, photoemission and detrapping energies (root mean square), which misses our bar of 0.6, though an absorption also has the attraction that these leave out. The error in a change was 1.2 eV, against 2.1 for predicting none. HSE06's thermodynamic levels in two silicate glasses failed against redox potentials in melts: under 80% of pairs were in order, and changes were worse than predicting none. A melt compensates each charge and these cells don't, and the errors follow the defect's charge, by about 1 eV for each unit.", "definitions": "A level is the Fermi level at which two relaxed charges are equal in energy, whatever barrier lies between them. A vertical level keeps the atoms of its first charge, and has no attraction between electron and hole. Each method's edges are its own highest filled and lowest empty levels of the same cell with nothing added. They can be tail states, and they and the film's own traps can lie on the miscoordinated atoms that a fast quench leaves. U is the level at which a charge gains an electron less that at which it loses one. It is given only at sites where every carrier is on or beside the defect, so its mean needn't be the difference of the mean levels. A carrier counts as spread if under about half of it lies in a sphere of 15 atoms' volume. So small a cell can't hold a shallow, hydrogen-like state. A state with no unpaired electron is spin-restricted. Each method has its own state of each charge, which is the lowest that it found, except that one with a spread carrier has to be 0.7 eV lower to count, and one with a carrier trapped elsewhere 0.5 eV. Charges that weren't tried can be lower, as the film itself can trap further carriers. A bond is any contact within 0.45 Å of the covalent radii's sum that no third atom bridges at over 80°. Formation energies have the Fermi level at the method's own valence edge, and exchange atoms with graphite and O₂ molecules. They leave out what the glass itself gained, where undoing the defect shows a gain. An atom's spin or share is that in its Voronoi cell.", "charges_tried": ["+2", "+1", "0", "−1", "−2"], "site": "5 of 6", "place_angstrom": [2.6, 5.19, 10.42], "bonds_of_the_O_that_was_there_in_r2scan": "Ga at 1.81, Zn at 1.91, Zn at 1.94 Å", "the_host_cells_atoms_by_number_of_bonds_in_r2scan": {"Ga": {"4": 8, "5": 6, "6": 1}, "In": {"5": 9, "6": 6}, "O": {"3": 26, "4": 33, "5": 1}, "Zn": {"4": 9, "5": 6}}, "structure_before_relaxing_made_from_the_r2scan_host": {"lattice_angstrom": [[10.6, -0.059, 0.395], [-0.066, 11.175, 0.141], [0.393, 0.138, 10.858]], "positions_angstrom": {"Ga1": [1.38, 1.58, 4.5], "Ga2": [7.53, 7.0, 7.79], "Ga3": [9.62, 3.79, 11.62], "Ga4": [6.83, 8.03, 1.94], "Ga5": [9.24, 5.79, 5.77], "Ga6": [1.79, 3.6, 10.09], "Ga7": [7.7, 9.01, 9.91], "Ga8": [8.9, 9.95, 2.84], "Ga9": [10.63, 9.94, 10.48], "Ga10": [6.16, 10.02, 4.34], "Ga11": [10.18, 0.3, 7.82], "Ga12": [4.55, 5.73, 8.02], "Ga13": [0.6, 0.94, 1.08], "Ga14": [3.79, 7.86, 2.95], "Ga15": [2.96, 10.73, 3.1], "In16": [4.74, 8.88, 8.29], "In17": [4.04, 1.18, 6.01], "In18": [5.61, 6.95, 5.17], "In19": [6.97, 5.19, 2.85], "In20": [2.23, 6.42, 6.03], "In21": [8.05, 1.34, 9.71], "In22": [6.56, 4.03, 5.97], "In23": [4.73, 2.64, 8.94], "In24": [10.04, 5.07, 8.82], "In25": [2.7, 0.05, 8.93], "In26": [8.59, 1.82, 3.44], "In27": [10.65, 8.45, 7.77], "In28": [0.81, 7.82, 3.64], "In29": [9.82, 7.12, 0.9], "In30": [0.23, 4.5, 3.02], "O31": [0.6, 2.84, 11.37], "O32": [8.21, 6.08, 9.19], "O33": [2.21, 4.14, 2.46], "O34": [0.51, 6.43, 2.05], "O35": [2.48, 11.25, 4.87], "O36": [0.88, 3.6, 8.49], "O37": [1.32, 8.24, 10.39], "O38": [10.33, 5.34, 10.89], "O39": [8.12, 6.76, 2.06], "O40": [5.58, 7.15, 3.04], "O41": [2.74, 2.77, 5.14], "O42": [0.54, 1.57, 6.31], "O43": [2.83, 6.67, 3.99], "O44": [5.39, 4.55, 9.18], "O45": [3.86, 10.44, 7.25], "O46": [8.47, 1.33, 7.61], "O47": [1.84, 1.09, 2.49], "O48": [6.68, 8.7, 5.5], "O49": [3.15, 2.37, 10.46], "O50": [8.86, 3.96, 2.55], "O51": [7.97, 11.05, 4.67], "O52": [1.2, -0.35, -0.07], "O53": [6.78, 8.56, 8.34], "O54": [3.13, 1.77, 7.86], "O55": [9.65, 8.81, 4.06], "O56": [5.58, 0.54, 4.77], "O57": [8.51, 3.34, 10.25], "O58": [6.19, 5.92, 7.02], "O59": [2.16, 9.14, 2.52], "O60": [5.65, 2.38, 6.96], "O61": [4.06, 10.01, 10.06], "O62": [4.07, 7.58, 6.56], "O63": [4.29, 9.35, 4.07], "O64": [10.51, 2.56, 4.36], "O65": [3.48, 7.29, 1.2], "O66": [7.12, 10.67, 10.28], "O67": [7.86, 2.65, 5.19], "O68": [10.95, 5.73, 5.14], "O69": [5.98, 4.92, 0.96], "O70": [9.68, 0.44, 2.34], "O71": [9.35, 9.18, 1.2], "O72": [4.34, 11.2, 1.99], "O73": [1.4, 8.38, 5.66], "O74": [4.21, 7.08, 9.25], "O75": [0.95, 6.62, 7.83], "O76": [9.0, 7.33, 6.73], "O77": [7.11, 1.85, 1.99], "O78": [5.32, 4.84, 4.45], "O79": [6.61, 8.07, 11.09], "O80": [1.01, 10.21, 8.31], "O81": [9.51, 10.02, 7.08], "O82": [9.87, 11.61, 9.85], "O83": [7.02, 9.69, 2.68], "O84": [9.47, 8.56, 9.65], "O85": [4.55, 2.83, 2.53], "O86": [6.02, 1.85, 10.33], "O87": [9.13, 4.42, 7.02], "O88": [7.72, 5.6, 4.8], "O89": [3.25, 4.88, 7.04], "Zn90": [2.38, 8.95, 0.52], "Zn91": [7.26, 0.97, 6.08], "Zn92": [7.14, 4.77, 10.0], "Zn93": [3.66, 4.05, 3.83], "Zn94": [3.07, 9.4, 5.75], "Zn95": [8.57, 9.28, 5.63], "Zn96": [1.99, 3.18, 6.99], "Zn97": [5.28, 6.62, 10.97], "Zn98": [5.12, -0.26, 0.12], "Zn99": [5.55, 1.21, 2.92], "Zn100": [2.28, 5.76, 1.36], "Zn101": [5.82, 2.95, 1.01], "Zn102": [2.97, 2.49, 1.53], "Zn103": [9.54, 2.65, 6.36], "Zn104": [2.14, 6.77, 9.43], "C105": [2.6, 5.19, 10.42]}}, "gap_in_hse06_ev": 2.5, "gap_in_r2scan_ev": 1.34, "levels": [{"charges": "+2/+1", "above_valence_edge_in_hse06_ev": 2.06, "below_conduction_edge_in_hse06_ev": 0.44, "above_valence_edge_in_r2scan_ev": 1.08}, {"charges": "+1/0", "above_valence_edge_in_hse06_ev": 2.78, "below_conduction_edge_in_hse06_ev": -0.28, "above_valence_edge_in_r2scan_ev": 1.94, "notes_on_hse06": ["Here it lies above the conduction edge, so charge 0 is at best metastable."]}, {"charges": "0/−1", "above_valence_edge_in_hse06_ev": 2.85, "below_conduction_edge_in_hse06_ev": -0.35, "above_valence_edge_in_r2scan_ev": 1.74, "notes_on_hse06": ["Here it lies above the conduction edge, so charge −1 is at best metastable."]}, {"charges": "−1/−2", "above_valence_edge_in_hse06_ev": 2.48, "below_conduction_edge_in_hse06_ev": 0.02, "above_valence_edge_in_r2scan_ev": 1.67, "notes_on_hse06": ["Here neither charge is the lowest anywhere in the gap."]}, {"charges": "0/−2", "above_valence_edge_in_hse06_ev": 2.67, "below_conduction_edge_in_hse06_ev": -0.16, "above_valence_edge_in_r2scan_ev": 1.7, "notes_on_hse06": ["Here it lies above the conduction edge, so charge −2 is at best metastable."]}], "vertical_levels": [{"from_charge": "+1", "to_charge": "+2", "above_valence_edge_in_hse06_ev": 0.85, "below_conduction_edge_in_hse06_ev": 1.66}, {"from_charge": "0", "to_charge": "+1", "above_valence_edge_in_hse06_ev": 1.58, "below_conduction_edge_in_hse06_ev": 0.93}, {"from_charge": "−1", "to_charge": "0", "above_valence_edge_in_hse06_ev": 0.46, "below_conduction_edge_in_hse06_ev": 2.05}, {"from_charge": "−1", "to_charge": "−2", "above_valence_edge_in_hse06_ev": 3.42, "below_conduction_edge_in_hse06_ev": -0.91, "notes_on_hse06": ["Here it lies within the conduction band."]}, {"from_charge": "−2", "to_charge": "−1", "above_valence_edge_in_hse06_ev": 1.56, "below_conduction_edge_in_hse06_ev": 0.94}], "u_by_charge_in_hse06_ev": {"+1": 0.72, "0": 0.07, "−1": -0.37}, "states_in_hse06": [{"charge": "+2", "unpaired_electrons": 0, "carriers": "on or beside the defect", "lowest_of_the_charges_tried_at_fermi_levels": "below 2.06 eV", "formation_energy_in_r2scan_ev": 3.86, "correction_included_in_hse06_ev": 0.45, "bonds_of_the_added_C": "O at 1.44, O at 1.45, Ga at 1.96, Zn at 2.02 Å", "new_bonds_between_anions": ["O34–C105 at 1.44 Å", "O38–C105 at 1.45 Å"], "unpaired_electrons_tried_in_either_method": [0, 2], "starts": {"HSE06": 2, "r²SCAN": 12}, "largest_force_ev_per_angstrom": 0.021, "relaxed_positions_of_atoms_that_moved_over_0.15_angstrom": {"Ga3": [9.16, 3.09, 11.87], "Ga5": [9.26, 5.86, 5.56], "Ga6": [1.57, 3.6, 10.3], "In21": [7.96, 1.31, 9.57], "In24": [10.17, 5.05, 8.71], "In26": [8.63, 1.68, 3.63], "In28": [0.83, 7.99, 3.72], "In29": [9.6, 7.24, 0.64], "In30": [0.19, 4.33, 2.79], "O31": [0.36, 2.65, 11.5], "O32": [8.32, 5.95, 9.11], "O33": [2.28, 4.05, 2.59], "O34": [0.69, 5.82, 1.29], "O37": [1.21, 8.39, 10.4], "O38": [10.4, 5.45, 10.78], "O43": [2.72, 6.76, 3.87], "O49": [3.13, 2.66, 10.53], "O51": [7.89, 11.09, 4.84], "O53": [6.73, 8.37, 8.36], "O66": [6.96, 10.67, 10.01], "O68": [10.77, 5.92, 4.55], "O70": [9.79, 0.32, 2.6], "O71": [9.21, 9.28, 1.11], "O77": [7.39, 1.84, 1.85], "O85": [4.69, 2.76, 2.5], "O87": [9.54, 4.54, 6.81], "Zn93": [3.75, 3.82, 3.93], "Zn99": [5.69, 1.13, 2.77], "Zn100": [2.56, 5.81, 1.98], "Zn104": [2.12, 6.78, 9.59], "C105": [1.19, 5.46, 10.8]}}, {"charge": "+1", "unpaired_electrons": 1, "carriers": "on or beside the defect", "lowest_of_the_charges_tried_at_fermi_levels": "above 2.06 eV", "formation_energy_in_r2scan_ev": 4.94, "correction_included_in_hse06_ev": 0.12, "bonds_of_the_added_C": "O at 1.40, Ga at 1.93, Zn at 2.04, Zn at 2.06 Å", "new_bonds_between_anions": ["O38–C105 at 1.40 Å"], "atoms_with_most_spin": [{"atom": "C105", "spin": 0.58}, {"atom": "O38", "spin": 0.16, "from_the_added_atom_angstrom": 1.4, "bonds": "C at 1.40, In at 2.15, In at 2.20 Å"}], "other_minima": [{"uncorrected_energy_over_this_in_hse06_ev": 0.72, "unpaired_electrons": 1, "carriers": "some spread over the cell"}], "unpaired_electrons_tried_in_either_method": [1, 3], "starts": {"HSE06": 2, "r²SCAN": 17}, "largest_force_ev_per_angstrom": 0.017, "relaxed_positions_of_atoms_that_moved_over_0.15_angstrom": {"Ga3": [9.23, 3.13, 11.91], "Ga6": [1.56, 3.35, 10.07], "Ga13": [0.62, 0.79, 1.18], "In26": [8.68, 1.67, 3.65], "O31": [0.37, 2.54, 11.35], "O36": [0.74, 3.38, 8.4], "O38": [10.66, 5.44, 10.9], "O51": [7.91, 11.06, 4.84], "O53": [6.75, 8.41, 8.41], "O62": [4.13, 7.39, 6.66], "O66": [7.07, 10.69, 10.14], "O70": [9.81, 0.3, 2.63], "O77": [7.41, 1.96, 1.91], "Zn99": [5.65, 1.22, 2.81], "Zn100": [2.12, 5.86, 1.24], "C105": [1.43, 5.22, 10.55]}}, {"charge": "0", "unpaired_electrons": 0, "carriers": "on or beside the defect", "formation_energy_in_r2scan_ev": 6.88, "bonds_of_the_added_C": "O at 1.59, Ga at 1.90, Zn at 1.94, Zn at 1.97 Å", "new_bonds_between_anions": ["O38–C105 at 1.59 Å"], "other_minima": [{"uncorrected_energy_over_this_in_hse06_ev": 0.67, "unpaired_electrons": 2}], "unpaired_electrons_tried_in_either_method": [0, 2], "starts": {"HSE06": 2, "r²SCAN": 26}, "largest_force_ev_per_angstrom": 0.02, "relaxed_positions_of_atoms_that_moved_over_0.15_angstrom": {"Ga3": [9.8, 3.74, 11.61], "Ga6": [1.8, 3.49, 9.93], "In19": [7.05, 4.89, 2.8], "In30": [0.3, 4.59, 3.12], "O31": [0.63, 2.64, 11.2], "O32": [8.32, 6.01, 9.25], "O34": [0.43, 6.56, 2.17], "O36": [0.77, 3.43, 8.35], "O38": [10.63, 5.34, 10.91], "O39": [8.07, 6.59, 1.96], "O49": [3.26, 2.48, 10.44], "O50": [9.12, 3.98, 2.51], "O62": [4.16, 7.44, 6.61], "O70": [9.5, 0.51, 2.19], "O72": [4.5, 11.21, 2.08], "O77": [6.96, 2.6, 2.47], "O85": [4.35, 2.79, 2.48], "Zn99": [5.52, 1.39, 3.06], "Zn100": [2.09, 5.81, 1.26], "Zn101": [5.59, 2.98, 1.0], "Zn102": [2.72, 2.61, 1.53], "C105": [1.61, 5.29, 10.48]}}, {"charge": "−1", "unpaired_electrons": 1, "carriers": "on or beside the defect", "formation_energy_in_r2scan_ev": 8.62, "correction_included_in_hse06_ev": 0.07, "bonds_of_the_added_C": "Ga at 1.92, Zn at 1.98, Ga at 2.02, Zn at 2.04 Å", "atoms_with_most_spin": [{"atom": "C105", "spin": 0.7}], "other_minima": [{"uncorrected_energy_over_this_in_hse06_ev": 0.26, "unpaired_electrons": 1}], "unpaired_electrons_tried_in_either_method": [1], "starts": {"HSE06": 2, "r²SCAN": 21}, "largest_force_ev_per_angstrom": 0.011, "relaxed_positions_of_atoms_that_moved_over_0.15_angstrom": {"Ga3": [9.82, 3.83, 11.58], "Ga4": [6.84, 7.95, 2.07], "Ga6": [1.91, 3.38, 9.92], "Ga10": [5.98, 9.95, 4.29], "Ga12": [4.08, 5.41, 8.58], "In19": [7.02, 4.89, 2.85], "In23": [4.83, 2.41, 8.91], "In26": [8.66, 1.94, 3.5], "O31": [0.7, 2.76, 11.24], "O39": [8.07, 6.62, 2.1], "O44": [5.51, 4.31, 9.01], "O49": [3.2, 2.09, 10.41], "O50": [9.11, 3.98, 2.5], "O51": [8.13, 11.17, 4.58], "O60": [5.67, 2.23, 6.93], "O62": [4.04, 7.73, 6.47], "O70": [9.45, 0.57, 2.12], "O74": [4.54, 7.06, 9.26], "O77": [6.94, 2.6, 2.49], "O85": [4.35, 2.8, 2.44], "Zn97": [5.35, 6.73, 11.04], "Zn99": [5.5, 1.38, 3.02], "Zn100": [2.2, 5.72, 1.12], "Zn101": [5.63, 3.01, 0.99], "Zn102": [2.77, 2.44, 1.49], "Zn104": [1.86, 6.75, 9.54], "C105": [2.77, 5.09, 10.1]}}, {"charge": "−2", "unpaired_electrons": 0, "formation_energy_in_r2scan_ev": 10.29, "correction_included_in_hse06_ev": 0.41, "bonds_of_the_added_C": "Ga at 1.91, Ga at 1.95, Zn at 1.97, Zn at 1.98 Å", "unpaired_electrons_tried_in_either_method": [0], "starts": {"HSE06": 1, "r²SCAN": 10}, "largest_force_ev_per_angstrom": 0.025, "relaxed_positions_of_atoms_that_moved_over_0.15_angstrom": {"Ga3": [9.81, 3.83, 11.57], "Ga4": [6.86, 7.94, 2.07], "Ga6": [1.91, 3.47, 9.9], "Ga10": [5.99, 9.96, 4.28], "Ga12": [4.14, 5.38, 8.69], "In19": [7.04, 4.86, 2.86], "In20": [2.33, 6.5, 6.12], "In22": [6.48, 4.02, 6.16], "In23": [4.79, 2.43, 8.92], "O31": [0.7, 2.77, 11.23], "O36": [0.79, 3.51, 8.39], "O39": [8.08, 6.61, 2.1], "O44": [5.66, 4.25, 8.78], "O49": [3.15, 2.05, 10.37], "O50": [9.12, 3.97, 2.49], "O51": [8.12, 11.17, 4.59], "O53": [6.86, 8.69, 8.33], "O58": [6.31, 5.96, 6.93], "O60": [5.68, 2.16, 6.93], "O62": [4.06, 7.74, 6.47], "O70": [9.47, 0.57, 2.13], "O74": [4.83, 7.01, 9.2], "O77": [6.95, 2.57, 2.47], "O79": [6.69, 8.15, 11.2], "O85": [4.34, 2.79, 2.41], "Zn99": [5.49, 1.37, 3.0], "Zn100": [2.36, 5.65, 1.15], "Zn101": [5.63, 3.01, 0.97], "Zn102": [2.76, 2.49, 1.45], "Zn104": [1.75, 6.54, 9.59], "C105": [2.92, 5.06, 10.17]}}]}